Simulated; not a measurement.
{"formula": "SiTe2", "space_group": "P2_1/c", "property": "one free layer's structure and bands, and the energy to peel it off the crystal", "method": {"name": "r²SCAN+rVV10, with HSE06 for the gap that is marked so", "program": "dft", "known_error": "In our tests its exfoliation energies lay within the wide scatter of measurements for three crystals and 35% under the one measurement for a fourth, the gaps of 11 monolayers were on average a fifth narrower than tunnelling spectra give on a substrate (which itself narrows them), and the ionisation energies of three dichalcogenides were within 0.15 eV of the usual values on a substrate, so that with the narrow gaps their affinities came out 0.4 to 0.6 eV too large, while wide-gap BN's ionisation energy was 1.5 eV too small. Those tests were all without HSE06."}, "notes": ["Energies are for each Å² that the layer has in the crystal.", "X lies along the layer's a, and Y along its b.", "The layer's other figures leave out spin–orbit coupling.", "The shortest contact between the crystal's layers is Te–Te.", "The layer was relaxed with about 14 Å of vacuum between its images, keeping its symmetry, and wasn't tested for distortions or unstable vibrations. Its cell is converged to about 0.3% by its stress, with any steps made between relaxations in fixed cells.", "The space group and the ground state are the bulk crystal's, as are the sizes of the errors in the later notes, though their warnings about the method hold for the layer too.", "The remaining notes are on the crystal's structure and ground state.", "Without spin–orbit coupling, a narrow gap in r²SCAN+rVV10 of a compound of Sb, Te, Hg or Tl can be too wide as well as too narrow.", "With spin–orbit coupling a gap in r²SCAN+rVV10 is usually too narrow, so it needn't be nearer the real one than the gap without."], "caution": "Some of these results are doubtful; see the notes after them.", "values": {"exfoliation_energy_meV_per_Å2": 15.1, "exfoliation_energy_meV_per_atom": 77, "layer_band_gap_eV": 1.64, "layer_gap_is_direct": null, "layer_least_direct_gap_eV": 1.68, "layer_least_direct_gap_at": "Γ", "layer_band_gap_hse06_eV": 2.06, "layer_band_gap_with_spin_orbit_eV": 1.45, "layer_ionisation_energy_eV": 5.32, "layer_electron_affinity_eV": 3.68, "layer_magnetic_order": "none", "layer_thickness_between_outermost_nuclei_Å": 3.78, "layer_strain_when_freed_percent": {"least": -7.8, "greatest": 3.3}, "layer_spacing_in_the_crystal_Å": 6.63, "shortest_contact_between_layers_Å": 3.86}, "structure": {"free_layer": {"layer_group_in_its_standard_setting": "p2_1/b11", "cell": {"a": 6.831, "b": 8.506, "gamma": 90.0}, "columns": ["element", "x", "y", "height_Å"], "atoms": [["Si", 0.092, 0.3616, -0.92], ["Si", 0.592, 0.1384, -0.92], ["Si", 0.408, 0.8616, 0.92], ["Si", 0.908, 0.6384, 0.92], ["Te", 0.4313, 0.3785, -1.89], ["Te", 0.9313, 0.1215, -1.89], ["Te", 0.4408, 0.8793, -1.589], ["Te", 0.9408, 0.6207, -1.589], ["Te", 0.0592, 0.3793, 1.589], ["Te", 0.5592, 0.1207, 1.589], ["Te", 0.0687, 0.8785, 1.89], ["Te", 0.5687, 0.6215, 1.89]], "relaxed_in": "r²SCAN+rVV10"}, "bulk_crystal": {"cell": {"a": 6.697, "b": 9.222, "c": 6.615, "beta": 98.33}, "sites": [["Si", "4e", 0.1218, 0.1346, 0.1179], ["Te", "4e", 0.2521, 0.6063, 0.5048], ["Te", "4e", 0.2538, 0.132, 0.4941]], "relaxed_in": "r²SCAN+rVV10", "starting_structure": "a guess, made by putting other elements into another crystal's structure, and relaxing or resizing it with learned potentials"}}, "ground_state": {"method": "r²SCAN+rVV10", "program": "dft", "energy_above_hull_meV_per_atom": 7, "magnetic_order": "none"}, "notes_on_the_results": {"notes": ["The layer's gap comes out indirect, with its valence top at Γ and its conduction bottom at a point 0.9 of the way from Γ to X, but by under 0.1 eV, too little for the method to settle.", "In HSE06, by the DFT code, at the same positions and without spin–orbit coupling, the layer's gap is 2.06 eV, direct or nearly so. The crystal's gap in HSE06 is 1.35 eV.", "In the DFT code's r²SCAN+rVV10, the layer's gap is 1.45 eV with spin–orbit coupling and 1.64 eV without.", "The remaining notes are on the crystal's structure and ground state.", "The crystal lies 7 meV per atom above another structure of this formula, one built by analogy with a form of SiS₂, in space group P2_1/c too, whose strongest bonds, judged by their lengths, form a three-dimensional network."]}, "run_times": {"this_property": ["r²SCAN+rVV10 single point, 8 runs (12 atoms, 120 k-points): 7 to 32 s each on 16 vCPUs, summing to 1.8 min.", "r²SCAN+rVV10 single point, 3 runs (12 atoms, cell with vacuum): from 9 s (8 k-points) to 19 s (20 k-points) on 4 vCPUs (AMD EPYC), summing to 39 s.", "r²SCAN+rVV10 relaxation in a fixed cell, 7 runs (12 atoms, 20 k-points, cell with vacuum): from 10 s to 22 s (both of those: 5 steps) on 16 vCPUs, summing to 94 s.", "r²SCAN+rVV10 single point with band energies, 8 runs (12 atoms, 12 k-points, cell with vacuum): from 13 s (bands at 42 k-points) to 34 s (bands at 46 k-points) on 16 vCPUs, summing to 2.5 min.", "r²SCAN+rVV10 single point with band energies, 2 runs (12 atoms, 12 k-points, bands at 7 k-points, cell with vacuum): 13 to 18 s each on 4 vCPUs (AMD EPYC).", "HSE06 single point with band energies, 2 runs (12 atoms): 24 s (9 k-points, bands at 5 k-points, cell with vacuum) and 25 s (45 k-points, bands at 3 k-points) on 32 vCPUs (AMD EPYC).", "r²SCAN+rVV10+SOC single point with band energies, 2 runs (12 atoms, 8 k-points, cell with vacuum): 37 s (with a search for the band edges over many further k-points) and 47 s (bands at 15 k-points) on 16 vCPUs (AMD EPYC).", "Together these used 2.4 vCPU-hours."]}}